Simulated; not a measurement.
{"formula": "GaF3", "space_group": "R-3c", "property": "relaxed structure and ground state", "method": {"name": "optB88-vdW", "program": "VASP 6.6.1", "in_general": "The crystal is relaxed with density functional theory in VASP, a plane-wave PAW code, using optB88-vdW, a nonlocal van der Waals functional, with spin. DFT starts from a learned potential's guess (PET-MAD or PET-OMat) where that lies near the starting structure, and from the starting structure too where the guess goes far. A few collinear magnetic orders are tried wherever a moment survives, and the relaxation keeps the starting symmetry unless such an order lowers it. All this is at 0 K, for perfectly ordered crystals, without zero-point energy, spin–orbit coupling or a Hubbard U. VASP gives the energies, forces and stresses, and our own optimiser moves the atoms and the cell, with the stress corrected for the finite cutoff."}, "structure": {"cell": {"a": 4.911, "c": 13.29}, "sites": [["Ga", "6b", 0, 0, 0], ["F", "18e", 0.3653, 0, 0.25]], "relaxed_in": "optB88-vdW", "starting_structure": "a measured one from the Crystallography Open Database", "before_relaxation": {"space_group": "R-3c", "cell": {"a": 5.012, "c": 12.99}, "sites": [["Ga", "6b", 0, 0, 0], ["F", "18e", 0.3924, 0, 0.25]]}}, "values": {"volume_Å3_per_atom": 11.56, "density_g_per_cm3": 4.55, "formation_energy_eV_per_atom": -2.742, "band_gap_eV": 4.93, "least_direct_gap_eV": 4.98, "magnetic_order": "none"}, "measured": ["Measured at an unlisted temperature: a = 5.012 Å and c = 12.990 Å (Zeitschrift für Kristallographie - New Crystal Structures 216, 18, 2001; COD 8100893). The relaxed volume is 1.8% smaller. In the measured cell, the relaxed fractional coordinates put every atom within 0.14 Å of its measured place."], "notes_on_the_results": {"notes": ["Relaxed GaF₃: space group R-3c, 8 atoms in the primitive cell, 11.56 Å³ per atom, 4.55 g/cm³", "Neighbours: Ga has 6 F at 1.92 Å [GaF₆ octahedron]. F has 2 Ga at 1.92 Å (140° apart). The shortest Ga–Ga distance is 3.60 Å.", "Formation energy: −2.742 eV per atom, from α-Ga (space group Cmce) and F₂ molecules.", "Magnetism: no moments survive from a start with parallel spins.", "Band gap (optB88-vdW): 4.93 eV, indirect, from a point near k = (0.13, 0.13, 0) to Γ. The least direct gap is 4.98 eV, at Γ. Here k is in the reciprocal axes of the conventional cell."]}, "run_times": {"this_calculation": ["VASP, optB88-vdW single point, 2 runs (8 atoms): 15 s (4×4×4 k-mesh, spin-polarised, light settings) and 62 s (6×6×6 k-mesh) on 16 vCPUs (AMD EPYC).", "The learned potential PET-OMat, finite-difference Hessian to precondition DFT's relaxation (8 atoms): 13 s on 4 vCPUs (AMD EPYC).", "VASP, optB88-vdW relaxation (8 atoms, 4×4×4 k-mesh, 3 steps): 1.9 min on 16 vCPUs (AMD EPYC).", "VASP, optB88-vdW single point with band energies (8 atoms, 100 k-points, bands at 113 k-points): 50 s on 16 vCPUs (AMD EPYC).", "Together these used 65 vCPU-minutes."]}}